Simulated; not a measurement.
{"formula": "Sr2Ir2Ga", "space_group": "C2/c", "property": "plasma frequency and Fermi velocity", "method": {"name": "r²SCAN", "program": "The DFT code and BoltzTraP2 26.3.1", "known_error": "In our tests on 28 metals, its plasma frequencies missed the measured ones by 13% in the median and were mostly too high, most of all in the magnets Fe and FeSn, at 1.7 and 2.6 times the measured."}, "notes": ["BoltzTraP2 interpolated the bands from 642 irreducible k-points. The sums over the Fermi surface are at 300 K, without spin–orbit coupling. The plasma frequency is Drude's, unscreened. All electrons are taken to have one mean free path λ, which isn't calculated. Correlations that make electrons heavier are left out."], "structure": {"cell": {"a": 10.042, "b": 6.056, "c": 7.723, "beta": 101.36}, "sites": [["Sr", "8f", 0.1466, 0.1382, 0.1402], ["Ir", "8f", 0.1391, 0.3521, 0.5098], ["Ga", "4e", 0, 0.5756, 0.25]], "relaxed_in": "r²SCAN", "starting_structure": "a calculated one from the Open Quantum Materials Database"}, "values": {"plasma_frequency_eV": 2.66, "rms_fermi_velocity_1e5_m_per_s": 3.63, "resistivity_times_mean_free_path_1e-16_ohm_m2": 27.7, "lowest_plasma_frequency_eV": 2.24, "highest_plasma_frequency_eV": 3.1, "resistivity_times_mean_free_path_along_best_axis_1e-16_ohm_m2": 22.9, "resistivity_times_mean_free_path_along_worst_axis_1e-16_ohm_m2": 36.2}, "ground_state": {"method": "r²SCAN", "program": "dft", "energy_above_hull_meV_per_atom": 7, "magnetic_order": "none"}, "notes_on_the_results": {"notes": ["The plasma frequency is 3.10 eV at 16° from a, 2.56 along b and 2.24 at 16° from the normal to the ab plane, with a root mean square of 2.66. On their own k-mesh, these sums have 0.47 states per eV and atom at the Fermi level.", "The resistivity times λ is 22.9 × 10⁻¹⁶ Ω m² at 15° from a, 27.1 along b and 36.2 at 15° from the normal to the ab plane, with a harmonic mean of 27.7."]}, "run_times": {"this_property": ["r²SCAN single point with band energies, 5 runs (10 atoms, 192 k-points): from 13 s (bands at 88 k-points) to 41 s (bands at 642 k-points) on 16 vCPUs (AMD EPYC), summing to 1.9 min.", "BoltzTraP2, band interpolation and Boltzmann transport, 3 runs (10 atoms, 6 bands): from 3 s (88 irreducible k-points) to 4 s (642 irreducible k-points) on 4 vCPUs (AMD EPYC), summing to 10 s.", "Together these used 31 vCPU-minutes."]}}